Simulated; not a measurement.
{"formula": "Li2CO3", "space_group": "C2/c", "property": "the electronic and static permittivities, Born charges and optical vibrations at Γ", "method": {"name": "the dielectric response, starting from the crystal as relaxed in revPBE+D3", "program": "our DFT code", "run_in": "revPBE+D3", "as_run": ["Our DFT code calculated the response to a field and the vibrations at Γ by perturbation theory in revPBE+D3, for the relaxed crystal."], "by_quantity": ["birefringence: revPBE+D3, of the electrons alone, at long wavelengths; in size", "refractive index: revPBE+D3, of the electrons alone, at long wavelengths"], "in_general": "Perturbation theory gives the electronic permittivity and, except in most magnets, the Born charges. Where it can't take the ground state's functional, another stands in. Harmonic vibrations give the ions' part. Against measurements, r²SCAN's electronic permittivity was typically 5% off (HSE06's 2%), at worst 31% high or 66% low, and the top frequency 3%. Across 120 crystals, r²SCAN's static permittivity was typically 4% off below 20, and 21% above. Our DFT code gives the electrons' response and force constants. A repeat uses VASP. Our own scripts take slopes where runs give only forces or Berry phases, impose symmetry and sum rules, find the modes, and apply Gonze and Lee's formulas."}, "notes": ["Our DFT code calculated the response to a field and the vibrations at Γ by perturbation theory in revPBE+D3, for the relaxed crystal."], "structure": {"cell": {"a": 8.412, "b": 4.995, "c": 6.087, "beta": 115.71}, "sites": [["Li", "8f", 0.1953, 0.0563, 0.3293], ["C", "4e", 0, 0.5691, 0.25], ["O", "4e", 0, 0.8258, 0.25], ["O", "8f", 0.1469, 0.4379, 0.3103]], "relaxed_in": "revPBE+D3", "starting_structure": "a measured one from the Crystallography Open Database"}, "values": {"electronic_permittivity": 2.41, "static_permittivity": 5.7, "refractive_index": 1.553, "birefringence": 0.154, "lowest_optical_vibration_at_Γ_in_cm⁻¹": 96, "highest_vibration_at_Γ_without_the_longitudinal_shift_in_cm⁻¹": 1454, "highest_vibration_at_Γ_with_the_longitudinal_shift_in_cm⁻¹": 1585}, "notes_on_the_results": {"notes": ["Electronic permittivity ε∞, with the ions held: 2.57 along b, and from 2.10 to 2.57 in the plane of a and c, with a mean of 2.41. Well below the gap and above the vibrations, the mean gives a refractive index of 1.553, and the birefringence is 0.154.", "Born charges in e, as means over directions: Li +1.07, C +2.03 (principal values +0.44, +2.80 and +2.86), O1 −1.36 (principal values −2.27, −1.13 and −0.69), O2 −1.40 (principal values −2.32, −1.02 and −0.86).", "Static permittivity, with the ions free and the cell held: 4.98 along b, and from 5.00 to 6.97 in the plane of a and c, with a mean of 5.65. Of the 3.24 that the ions add to the mean, 0.80 comes from the vibration at 130 cm⁻¹ (kinetic energy 85% O and 14% Li), 0.69 from that at 347 cm⁻¹ (64% Li and 33% O) and 0.40 from that at 506 cm⁻¹ (81% Li and 16% O). The polar vibrations' mean frequency, weighted by what each adds and taken over inverse squares, is 231 cm⁻¹.", "Optical vibrations at Γ, without the longitudinal shift, run from 96 to 1454 cm⁻¹, and number 33. The lowest one's kinetic energy is 82% O and 11% C, and the highest one's 73% C and 27% O. With the field that a long polar wave brings, the highest frequency in any direction is 1585 cm⁻¹."]}, "run_times": {"this_calculation": ["Our DFT code, revPBE+D3 DFPT Γ-point phonons, permittivity and Born charges with their ground state (12 atoms, 72 k-points): 32 s on 16 vCPUs (AMD EPYC)."]}}